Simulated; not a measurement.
{"material": "amorphous Ta₁O₂.₁₄N₀.₂₄ on GaN", "family": "amorphous insulators on GaN and silicon carbide", "design": {"channel": "GaN", "host": "Ta", "guest": null, "share": 0.5, "nitrogen": 0.1}, "what": "one periodic stack of amorphous Ta₁O₂.₁₄N₀.₂₄ and GaN(0001), with two interfaces", "formula": "Ga120Ta30H18N128O72", "method": "Quenched from the melt with the learned potential PET-MAD, and partly relaxed in r²SCAN with the channel's inner planes held. The barriers use this stack's line-up, HSE06 edges for the channel, and dielectric-dependent PBE0 edges for the vibrating glass. The channel is two mirrored halves, whose backs are capped with hydrogen and face each other across a gap.", "check_against_measurements": {"summary": "Barriers for holes were compared with 18 photoemission values from three groups, mostly of simple oxides on GaN. A change of insulator within one group's values was 0.63 eV off, against 1.03 eV for predicting no change, but among the metal oxides alone it was hardly better than predicting no change. Barriers for electrons failed the same check (1.6 eV off, no better than no change), and oxynitrides, the interface's own dipole and the other properties are unchecked.", "properties": {"barrier for holes": {"bar": "missed, with an error in a change of 0.63 eV, where 0.5 was allowed and predicting no change gives 1.03", "least_change_taken_as_resolved": "0.65 eV"}}, "failed": {"barrier for electrons": "an error in a change of 1.63 eV, against a bar of 0.50 and 1.60 for predicting no change"}}, "known_limit": "Against 12 measured cases on GaN and SiC, ten of this method's conduction edges were within about 0.8 eV, as often high as low. MgO's was about 3 eV too low, and that of an oxide of Al and Ti 1.5 eV too high. So a change in the barrier for electrons between insulators was no better than predicting none.", "caveats": ["By our own rule, a cell is partly crystallised if its cations' strongest Bragg peak is over half a perfect crystal's. Glassy ones have 0.15 to 0.4 of it, and some lie between.", "The hybrid's gaps of these glasses can miss those of real films by about 2 eV either way. Silica's is 9.9 eV against a measured 8.9 (Afanas'ev and Stesmans, 2000), and MgO's barriers on GaN are 2.3 eV for holes and 0.1 for electrons, against a measured 1.2 and 2.8 (Supardan and colleagues, 2019)."], "against_photoemission": "This very pair wasn't compared. In the check's Ta₂O₅ on GaN, the insulator's conduction edge over the channel's valence edge is 0.78 eV above one group's measured value, and the barrier for holes is 0.44 eV above one group's measured value. Nitrogen moves the valence edge, and this design may miss by another amount.", "quench_ps": 13.8, "partly_crystallised": false, "strongest_bragg_peak_of_the_cations": 0.31, "barriers_ev": {"electrons": 1.057, "holes": 0.571}, "r2scan_gap_at_one_k_point_ev": 2.392, "largest_force_left_ev_angstrom": 0.291, "structure_from_learned_potential": {"lattice_angstrom": [[9.567, 5.524, 0.0], [-9.567, 5.524, 0.0], [0.0, 0.0, 46.243]], "sites_fractional": [["Ga", 0.9969, 0.4977, 0.6047], ["Ga", 0.1615, 0.8268, 0.6034], ["Ga", 0.001, 0.9968, 0.6076], ["Ga", 0.1649, 0.3355, 0.6073], ["Ga", 0.3327, 0.6682, 0.6085], ["Ga", 0.3325, 0.1643, 0.607], ["Ga", 0.4959, 0.4937, 0.6078], ["Ga", 0.6642, 0.8295, 0.6065], ["Ga", 0.498, 0.9986, 0.6052], ["Ga", 0.6642, 0.331, 0.6064], ["Ga", 0.8313, 0.6622, 0.6067], ["Ga", 0.8347, 0.1666, 0.6072], ["N", 0.1659, 0.6627, 0.5918], ["N", 0.3297, 0.998, 0.5926], ["N", 0.1664, 0.1669, 0.5943], ["N", 0.3332, 0.5018, 0.5939], ["N", 0.4988, 0.8315, 0.5922], ["N", 0.4963, 0.3279, 0.5925], ["N", 0.6632, 0.6616, 0.5938], ["N", 0.8341, 0.997, 0.5942], ["N", 0.6667, 0.1651, 0.5931], ["N", 0.8302, 0.4964, 0.5919], ["N", 0.9949, 0.83, 0.5921], ["N", 0.9989, 0.3325, 0.5919], ["Ga", 0.1672, 0.6656, 0.5501], ["Ga", 0.3333, 0.0005, 0.5503], ["Ga", 0.1668, 0.167, 0.5513], ["Ga", 0.3334, 0.5007, 0.5514], ["Ga", 0.4994, 0.8324, 0.5505], ["Ga", 0.4996, 0.3327, 0.5506], ["Ga", 0.666, 0.6656, 0.5511], ["Ga", 0.8336, 0.9997, 0.5513], ["Ga", 0.6674, 0.167, 0.5508], ["Ga", 0.8329, 0.4996, 0.5502], ["Ga", 0.9986, 0.8328, 0.5503], ["Ga", 0.0, 0.3332, 0.5504], ["N", 0.0, 0.5, 0.5367], ["N", 0.1667, 0.8333, 0.5367], ["N", 0.0, 0.0, 0.5367], ["N", 0.1667, 0.3333, 0.5367], ["N", 0.3333, 0.6667, 0.5367], ["N", 0.3333, 0.1667, 0.5367], ["N", 0.5, 0.5, 0.5367], ["N", 0.6667, 0.8333, 0.5367], ["N", 0.5, 0.0, 0.5367], ["N", 0.6667, 0.3333, 0.5367], ["N", 0.8333, 0.6667, 0.5367], ["N", 0.8333, 0.1667, 0.5367], ["Ga", 0.0, 0.5, 0.4944], ["Ga", 0.1667, 0.8333, 0.4944], ["Ga", 0.0, 0.0, 0.4944], ["Ga", 0.1667, 0.3333, 0.4944], ["Ga", 0.3333, 0.6667, 0.4944], ["Ga", 0.3333, 0.1667, 0.4944], ["Ga", 0.5, 0.5, 0.4944], ["Ga", 0.6667, 0.8333, 0.4944], ["Ga", 0.5, 0.0, 0.4944], ["Ga", 0.6667, 0.3333, 0.4944], ["Ga", 0.8333, 0.6667, 0.4944], ["Ga", 0.8333, 0.1667, 0.4944], ["N", 0.1667, 0.6667, 0.4806], ["N", 0.3333, 1.0, 0.4806], ["N", 0.1667, 0.1667, 0.4806], ["N", 0.3333, 0.5, 0.4806], ["N", 0.5, 0.8333, 0.4806], ["N", 0.5, 0.3333, 0.4806], ["N", 0.6667, 0.6667, 0.4806], ["N", 0.8333, 1.0, 0.4806], ["N", 0.6667, 0.1667, 0.4806], ["N", 0.8333, 0.5, 0.4806], ["N", 0.0, 0.8333, 0.4806], ["N", 1.0, 0.3333, 0.4806], ["Ga", 0.1667, 0.6667, 0.4383], ["Ga", 0.3333, 1.0, 0.4383], ["Ga", 0.1667, 0.1667, 0.4383], ["Ga", 0.3333, 0.5, 0.4383], ["Ga", 0.5, 0.8333, 0.4383], ["Ga", 0.5, 0.3333, 0.4383], ["Ga", 0.6667, 0.6667, 0.4383], ["Ga", 0.8333, 1.0, 0.4383], ["Ga", 0.6667, 0.1667, 0.4383], ["Ga", 0.8333, 0.5, 0.4383], ["Ga", 0.0, 0.8333, 0.4383], ["Ga", 1.0, 0.3333, 0.4383], ["N", 0.0, 0.5, 0.4244], ["N", 0.1667, 0.8333, 0.4244], ["N", 0.0, 0.0, 0.4244], ["N", 0.1667, 0.3333, 0.4244], ["N", 0.3333, 0.6667, 0.4244], ["N", 0.3333, 0.1667, 0.4244], ["N", 0.5, 0.5, 0.4244], ["N", 0.6667, 0.8333, 0.4244], ["N", 0.5, 0.0, 0.4244], ["N", 0.6667, 0.3333, 0.4244], ["N", 0.8333, 0.6667, 0.4244], ["N", 0.8333, 0.1667, 0.4244], ["Ga", 0.0, 0.5, 0.3821], ["Ga", 0.1667, 0.8333, 0.3821], ["Ga", 0.0, 0.0, 0.3821], ["Ga", 0.1667, 0.3333, 0.3821], ["Ga", 0.3333, 0.6667, 0.3821], ["Ga", 0.3333, 0.1667, 0.3821], ["Ga", 0.5, 0.5, 0.3821], ["Ga", 0.6667, 0.8333, 0.3821], ["Ga", 0.5, 0.0, 0.3821], ["Ga", 0.6667, 0.3333, 0.3821], ["Ga", 0.8333, 0.6667, 0.3821], ["Ga", 0.8333, 0.1667, 0.3821], ["N", 0.1667, 0.6667, 0.3682], ["N", 0.3333, 1.0, 0.3682], ["N", 0.1667, 0.1667, 0.3682], ["N", 0.3333, 0.5, 0.3682], ["N", 0.5, 0.8333, 0.3682], ["N", 0.5, 0.3333, 0.3682], ["N", 0.6667, 0.6667, 0.3682], ["N", 0.8333, 1.0, 0.3682], ["N", 0.6667, 0.1667, 0.3682], ["N", 0.8333, 0.5, 0.3682], ["N", 0.0, 0.8333, 0.3682], ["N", 1.0, 0.3333, 0.3682], ["H", 0.3333, 1.0, 0.3462], ["H", 0.1667, 0.1667, 0.3462], ["H", 0.3333, 0.5, 0.3462], ["H", 0.5, 0.8333, 0.3462], ["H", 0.6667, 0.6667, 0.3462], ["H", 0.6667, 0.1667, 0.3462], ["H", 0.8333, 0.5, 0.3462], ["H", 0.0, 0.8333, 0.3462], ["H", 1.0, 0.3333, 0.3462], ["Ga", 0.9984, 0.4994, 0.0001], ["Ga", 0.164, 0.8393, 0.9992], ["Ga", 0.997, 0.0011, 0.9992], ["Ga", 0.1665, 0.3351, 0.9987], ["Ga", 0.3338, 0.6669, 0.9993], ["Ga", 0.3324, 0.17, 0.999], ["Ga", 0.4949, 0.4991, 0.0016], ["Ga", 0.6646, 0.8352, 0.0014], ["Ga", 0.4967, 0.9975, 0.0013], ["Ga", 0.6654, 0.3366, 0.0033], ["Ga", 0.8326, 0.6663, 0.0012], ["Ga", 0.8357, 0.1677, 0.0006], ["N", 0.1663, 0.6708, 0.0116], ["N", 0.331, 0.0024, 0.014], ["N", 0.1648, 0.1678, 0.0127], ["N", 0.3293, 0.5001, 0.0145], ["N", 0.4966, 0.8319, 0.0145], ["N", 0.4957, 0.3334, 0.0155], ["N", 0.6645, 0.6664, 0.0134], ["N", 0.8322, 0.0011, 0.0149], ["N", 0.6663, 0.1665, 0.013], ["N", 0.8355, 0.5022, 0.0149], ["N", 0.9986, 0.8353, 0.0143], ["N", 0.0009, 0.3344, 0.0141], ["Ga", 0.167, 0.6677, 0.0552], ["Ga", 0.3326, 0.0005, 0.056], ["Ga", 0.1666, 0.167, 0.0554], ["Ga", 0.3322, 0.4996, 0.0563], ["Ga", 0.4992, 0.8326, 0.0564], ["Ga", 0.4984, 0.3328, 0.0568], ["Ga", 0.6664, 0.6665, 0.0562], ["Ga", 0.8339, 0.0004, 0.0564], ["Ga", 0.667, 0.1662, 0.0561], ["Ga", 0.8345, 0.5008, 0.0567], ["Ga", 0.0005, 0.8343, 0.0561], ["Ga", 0.0008, 0.3334, 0.0561], ["N", 0.0, 0.5, 0.07], ["N", 0.1667, 0.8333, 0.07], ["N", 0.0, 0.0, 0.07], ["N", 0.1667, 0.3333, 0.07], ["N", 0.3333, 0.6667, 0.07], ["N", 0.3333, 0.1667, 0.07], ["N", 0.5, 0.5, 0.07], ["N", 0.6667, 0.8333, 0.07], ["N", 0.5, 0.0, 0.07], ["N", 0.6667, 0.3333, 0.07], ["N", 0.8333, 0.6667, 0.07], ["N", 0.8333, 0.1667, 0.07], ["Ga", 0.0, 0.5, 0.1123], ["Ga", 0.1667, 0.8333, 0.1123], ["Ga", 0.0, 0.0, 0.1123], ["Ga", 0.1667, 0.3333, 0.1123], ["Ga", 0.3333, 0.6667, 0.1123], ["Ga", 0.3333, 0.1667, 0.1123], ["Ga", 0.5, 0.5, 0.1123], ["Ga", 0.6667, 0.8333, 0.1123], ["Ga", 0.5, 0.0, 0.1123], ["Ga", 0.6667, 0.3333, 0.1123], ["Ga", 0.8333, 0.6667, 0.1123], ["Ga", 0.8333, 0.1667, 0.1123], ["N", 0.1667, 0.6667, 0.1262], ["N", 0.3333, 1.0, 0.1262], ["N", 0.1667, 0.1667, 0.1262], ["N", 0.3333, 0.5, 0.1262], ["N", 0.5, 0.8333, 0.1262], ["N", 0.5, 0.3333, 0.1262], ["N", 0.6667, 0.6667, 0.1262], ["N", 0.8333, 1.0, 0.1262], ["N", 0.6667, 0.1667, 0.1262], ["N", 0.8333, 0.5, 0.1262], ["N", 0.0, 0.8333, 0.1262], ["N", 1.0, 0.3333, 0.1262], ["Ga", 0.1667, 0.6667, 0.1685], ["Ga", 0.3333, 1.0, 0.1685], ["Ga", 0.1667, 0.1667, 0.1685], ["Ga", 0.3333, 0.5, 0.1685], ["Ga", 0.5, 0.8333, 0.1685], ["Ga", 0.5, 0.3333, 0.1685], ["Ga", 0.6667, 0.6667, 0.1685], ["Ga", 0.8333, 1.0, 0.1685], ["Ga", 0.6667, 0.1667, 0.1685], ["Ga", 0.8333, 0.5, 0.1685], ["Ga", 0.0, 0.8333, 0.1685], ["Ga", 1.0, 0.3333, 0.1685], ["N", 0.0, 0.5, 0.1823], ["N", 0.1667, 0.8333, 0.1823], ["N", 0.0, 0.0, 0.1823], ["N", 0.1667, 0.3333, 0.1823], ["N", 0.3333, 0.6667, 0.1823], ["N", 0.3333, 0.1667, 0.1823], ["N", 0.5, 0.5, 0.1823], ["N", 0.6667, 0.8333, 0.1823], ["N", 0.5, 0.0, 0.1823], ["N", 0.6667, 0.3333, 0.1823], ["N", 0.8333, 0.6667, 0.1823], ["N", 0.8333, 0.1667, 0.1823], ["Ga", 0.0, 0.5, 0.2247], ["Ga", 0.1667, 0.8333, 0.2247], ["Ga", 0.0, 0.0, 0.2247], ["Ga", 0.1667, 0.3333, 0.2247], ["Ga", 0.3333, 0.6667, 0.2247], ["Ga", 0.3333, 0.1667, 0.2247], ["Ga", 0.5, 0.5, 0.2247], ["Ga", 0.6667, 0.8333, 0.2247], ["Ga", 0.5, 0.0, 0.2247], ["Ga", 0.6667, 0.3333, 0.2247], ["Ga", 0.8333, 0.6667, 0.2247], ["Ga", 0.8333, 0.1667, 0.2247], ["N", 0.1667, 0.6667, 0.2385], ["N", 0.3333, 1.0, 0.2385], ["N", 0.1667, 0.1667, 0.2385], ["N", 0.3333, 0.5, 0.2385], ["N", 0.5, 0.8333, 0.2385], ["N", 0.5, 0.3333, 0.2385], ["N", 0.6667, 0.6667, 0.2385], ["N", 0.8333, 1.0, 0.2385], ["N", 0.6667, 0.1667, 0.2385], ["N", 0.8333, 0.5, 0.2385], ["N", 0.0, 0.8333, 0.2385], ["N", 1.0, 0.3333, 0.2385], ["H", 0.3333, 1.0, 0.2606], ["H", 0.1667, 0.1667, 0.2606], ["H", 0.3333, 0.5, 0.2606], ["H", 0.5, 0.8333, 0.2606], ["H", 0.6667, 0.6667, 0.2606], ["H", 0.6667, 0.1667, 0.2606], ["H", 0.8333, 0.5, 0.2606], ["H", 0.0, 0.8333, 0.2606], ["H", 1.0, 0.3333, 0.2606], ["O", 0.7956, 0.2636, 0.7416], ["O", 0.1385, 0.2655, 0.8627], ["O", 0.8663, 0.1871, 0.6458], ["Ta", 0.8041, 0.4946, 0.6711], ["O", 0.4245, 0.4648, 0.7782], ["Ta", 0.5166, 0.8601, 0.6659], ["O", 0.2344, 0.742, 0.8636], ["O", 0.9339, 0.8529, 0.8022], ["N", 0.3525, 0.178, 0.9576], ["O", 0.2948, 0.9303, 0.9038], ["O", 0.6576, 0.346, 0.6459], ["O", 0.4428, 0.7929, 0.7044], ["Ta", 0.1339, 0.3891, 0.832], ["O", 0.78, 0.2831, 0.8007], ["O", 0.8232, 0.3258, 0.6873], ["O", 0.8644, 0.1691, 0.9601], ["Ta", 0.9857, 0.3386, 0.9346], ["Ta", 0.4747, 0.3274, 0.6749], ["O", 0.4241, 0.4304, 0.9096], ["O", 0.6619, 0.6926, 0.8055], ["O", 0.6553, 0.3745, 0.9654], ["O", 0.2397, 0.628, 0.7389], ["N", 0.9642, 0.9783, 0.959], ["O", 0.5225, 0.8197, 0.8399], ["O", 0.6775, 0.6184, 0.8562], ["O", 0.0421, 0.2246, 0.8089], ["O", 0.8286, 0.3113, 0.9125], ["O", 0.6643, 0.024, 0.6892], ["Ta", 0.3254, 0.5088, 0.9334], ["O", 0.4649, 0.4765, 0.9615], ["O", 0.1487, 0.0316, 0.703], ["N", 0.6379, 0.3927, 0.7561], ["O", 0.1453, 0.3443, 0.6464], ["O", 0.3449, 0.6422, 0.96], ["Ta", 0.1776, 0.9737, 0.6672], ["O", 0.4639, 0.4387, 0.6458], ["O", 0.9498, 0.1473, 0.9098], ["O", 0.6668, 0.8664, 0.9624], ["O", 0.1982, 0.8193, 0.6941], ["O", 0.0327, 0.0842, 0.7588], ["Ta", 0.3999, 0.8366, 0.7414], ["O", 0.1244, 0.497, 0.6901], ["O", 0.9652, 0.5627, 0.7573], ["O", 0.3181, 0.5333, 0.8482], ["N", 0.4585, 0.748, 0.7715], ["O", 0.8297, 0.6364, 0.6458], ["Ta", 0.8104, 0.9813, 0.9379], ["O", 0.9702, 0.7463, 0.8523], ["Ta", 0.9641, 0.8218, 0.9371], ["O", 0.6694, 0.0157, 0.911], ["Ta", 0.6643, 0.1608, 0.8941], ["O", 0.8566, 0.6784, 0.9614], ["O", 0.0228, 0.7378, 0.9077], ["O", 0.5217, 0.1908, 0.6948], ["O", 0.3169, 0.1941, 0.75], ["O", 0.6618, 0.4577, 0.9118], ["O", 0.7794, 0.1935, 0.8594], ["Ta", 0.8018, 0.3957, 0.7669], ["O", 0.1693, 0.3534, 0.958], ["N", 0.329, 0.6997, 0.6495], ["N", 0.0134, 0.4462, 0.8449], ["O", 0.5133, 0.0857, 0.864], ["Ta", 0.0156, 0.0916, 0.8769], ["O", 0.4602, 0.2091, 0.8047], ["O", 0.0269, 0.2011, 0.7003], ["O", 0.2265, 0.9883, 0.845], ["O", 0.539, 0.0272, 0.7391], ["Ta", 0.0026, 0.3108, 0.6722], ["O", 0.0409, 0.9836, 0.6468], ["Ta", 0.3507, 0.0164, 0.94], ["O", 0.4922, 0.9893, 0.645], ["O", 0.1461, 0.8107, 0.6433], ["Ta", 0.598, 0.8157, 0.8017], ["Ta", 0.8201, 0.3554, 0.8383], ["O", 0.8173, 0.5286, 0.8118], ["Ta", 0.5714, 0.4528, 0.8772], ["N", 0.4117, 0.2958, 0.8604], ["Ta", 0.8234, 0.6894, 0.8252], ["Ta", 0.3778, 0.7016, 0.8658], ["Ta", 0.1365, 0.8421, 0.8759], ["Ta", 0.9425, 0.0306, 0.7963], ["O", 0.0995, 0.9953, 0.8924], ["O", 0.9664, 0.8048, 0.7384], ["O", 0.9868, 0.4636, 0.9608], ["Ta", 0.1588, 0.6555, 0.6691], ["O", 0.6363, 0.8182, 0.6463], ["O", 0.3325, 0.3024, 0.6989], ["O", 0.2047, 0.3648, 0.7428], ["O", 0.6484, 0.4711, 0.6924], ["O", 0.2431, 0.8528, 0.751], ["O", 0.1606, 0.8787, 0.9581], ["Ta", 0.6634, 0.1658, 0.7094], ["Ta", 0.5173, 0.3493, 0.9404], ["O", 0.4582, 0.9685, 0.9621], ["O", 0.1525, 0.4536, 0.9124], ["Ta", 0.4056, 0.1434, 0.8434], ["O", 0.9601, 0.6119, 0.6963], ["N", 0.7573, 0.9818, 0.7907], ["Ta", 0.2946, 0.5322, 0.7635], ["O", 0.6894, 0.376, 0.8619], ["O", 0.523, 0.1803, 0.9186], ["O", 0.8319, 0.8513, 0.9135], ["O", 0.332, 0.1378, 0.6497], ["Ta", 0.461, 0.3184, 0.7726], ["O", 0.9956, 0.5102, 0.6455], ["Ta", 0.0619, 0.724, 0.7318], ["O", 0.1922, 0.5027, 0.7965], ["O", 0.9172, 0.0045, 0.8441], ["O", 0.4148, 0.6683, 0.9029], ["Ta", 0.1552, 0.1837, 0.7267]]}, "structure_after_r2scan": {"lattice_angstrom": [[9.567, 5.524, 0.0], [-9.567, 5.524, 0.0], [0.0, 0.0, 46.243]], "sites_fractional": [["Ga", 0.9975, 0.4973, 0.605], ["Ga", 0.162, 0.8265, 0.6034], ["Ga", 0.0016, 0.9963, 0.6074], ["Ga", 0.1651, 0.3351, 0.6078], ["Ga", 0.3339, 0.6679, 0.6085], ["Ga", 0.3331, 0.1637, 0.6068], ["Ga", 0.496, 0.4924, 0.6078], ["Ga", 0.6649, 0.8293, 0.6064], ["Ga", 0.4989, 0.9981, 0.6053], ["Ga", 0.6651, 0.3306, 0.6065], ["Ga", 0.8315, 0.6613, 0.6067], ["Ga", 0.8357, 0.1667, 0.6077], ["N", 0.1664, 0.6622, 0.592], ["N", 0.3305, 0.9971, 0.5925], ["N", 0.1671, 0.1671, 0.5942], ["N", 0.3333, 0.5009, 0.594], ["N", 0.4996, 0.8312, 0.5922], ["N", 0.4972, 0.3272, 0.5924], ["N", 0.6633, 0.6609, 0.5939], ["N", 0.8346, 0.9972, 0.5943], ["N", 0.6678, 0.1648, 0.5933], ["N", 0.831, 0.4959, 0.5919], ["N", 0.9954, 0.8292, 0.5921], ["N", 0.9995, 0.3323, 0.5921], ["Ga", 0.1672, 0.6655, 0.5502], ["Ga", 0.3335, 0.0004, 0.5503], ["Ga", 0.1669, 0.1672, 0.5513], ["Ga", 0.3334, 0.5005, 0.5515], ["Ga", 0.4994, 0.8325, 0.5505], ["Ga", 0.4997, 0.3326, 0.5506], ["Ga", 0.6659, 0.6654, 0.5512], ["Ga", 0.8337, 0.9999, 0.5513], ["Ga", 0.6675, 0.167, 0.551], ["Ga", 0.833, 0.4995, 0.5503], ["Ga", 0.9985, 0.8327, 0.5503], ["Ga", 0.0001, 0.3331, 0.5505], ["N", 0.0, 0.5, 0.5367], ["N", 0.1667, 0.8333, 0.5367], ["N", 0.0, 0.0, 0.5367], ["N", 0.1667, 0.3333, 0.5367], ["N", 0.3333, 0.6667, 0.5367], ["N", 0.3333, 0.1667, 0.5367], ["N", 0.5, 0.5, 0.5367], ["N", 0.6667, 0.8333, 0.5367], ["N", 0.5, 0.0, 0.5367], ["N", 0.6667, 0.3333, 0.5367], ["N", 0.8333, 0.6667, 0.5367], ["N", 0.8333, 0.1667, 0.5367], ["Ga", 0.0, 0.5, 0.4944], ["Ga", 0.1667, 0.8333, 0.4944], ["Ga", 0.0, 0.0, 0.4944], ["Ga", 0.1667, 0.3333, 0.4944], ["Ga", 0.3333, 0.6667, 0.4944], ["Ga", 0.3333, 0.1667, 0.4944], ["Ga", 0.5, 0.5, 0.4944], ["Ga", 0.6667, 0.8333, 0.4944], ["Ga", 0.5, 0.0, 0.4944], ["Ga", 0.6667, 0.3333, 0.4944], ["Ga", 0.8333, 0.6667, 0.4944], ["Ga", 0.8333, 0.1667, 0.4944], ["N", 0.1667, 0.6667, 0.4806], ["N", 0.3333, 1.0, 0.4806], ["N", 0.1667, 0.1667, 0.4806], ["N", 0.3333, 0.5, 0.4806], ["N", 0.5, 0.8333, 0.4806], ["N", 0.5, 0.3333, 0.4806], ["N", 0.6667, 0.6667, 0.4806], ["N", 0.8333, 1.0, 0.4806], ["N", 0.6667, 0.1667, 0.4806], ["N", 0.8333, 0.5, 0.4806], ["N", 0.0, 0.8333, 0.4806], ["N", 1.0, 0.3333, 0.4806], ["Ga", 0.1667, 0.6667, 0.4383], ["Ga", 0.3333, 1.0, 0.4383], ["Ga", 0.1667, 0.1667, 0.4383], ["Ga", 0.3333, 0.5, 0.4383], ["Ga", 0.5, 0.8333, 0.4383], ["Ga", 0.5, 0.3333, 0.4383], ["Ga", 0.6667, 0.6667, 0.4383], ["Ga", 0.8333, 1.0, 0.4383], ["Ga", 0.6667, 0.1667, 0.4383], ["Ga", 0.8333, 0.5, 0.4383], ["Ga", 0.0, 0.8333, 0.4383], ["Ga", 1.0, 0.3333, 0.4383], ["N", 0.0, 0.5, 0.4244], ["N", 0.1667, 0.8333, 0.4244], ["N", 0.0, 0.0, 0.4244], ["N", 0.1667, 0.3333, 0.4244], ["N", 0.3333, 0.6667, 0.4244], ["N", 0.3333, 0.1667, 0.4244], ["N", 0.5, 0.5, 0.4244], ["N", 0.6667, 0.8333, 0.4244], ["N", 0.5, 0.0, 0.4244], ["N", 0.6667, 0.3333, 0.4244], ["N", 0.8333, 0.6667, 0.4244], ["N", 0.8333, 0.1667, 0.4244], ["Ga", 0.0, 0.5, 0.3821], ["Ga", 0.1667, 0.8333, 0.3821], ["Ga", 0.0, 0.0, 0.3821], ["Ga", 0.1667, 0.3333, 0.3821], ["Ga", 0.3333, 0.6667, 0.3821], ["Ga", 0.3333, 0.1667, 0.3821], ["Ga", 0.5, 0.5, 0.3821], ["Ga", 0.6667, 0.8333, 0.3821], ["Ga", 0.5, 0.0, 0.3821], ["Ga", 0.6667, 0.3333, 0.3821], ["Ga", 0.8333, 0.6667, 0.3821], ["Ga", 0.8333, 0.1667, 0.3821], ["N", 0.1667, 0.6667, 0.3682], ["N", 0.3333, 1.0, 0.3682], ["N", 0.1667, 0.1667, 0.3682], ["N", 0.3333, 0.5, 0.3682], ["N", 0.5, 0.8333, 0.3682], ["N", 0.5, 0.3333, 0.3682], ["N", 0.6667, 0.6667, 0.3682], ["N", 0.8333, 1.0, 0.3682], ["N", 0.6667, 0.1667, 0.3682], ["N", 0.8333, 0.5, 0.3682], ["N", 0.0, 0.8333, 0.3682], ["N", 1.0, 0.3333, 0.3682], ["H", 0.3333, 1.0, 0.3462], ["H", 0.1667, 0.1667, 0.3462], ["H", 0.3333, 0.5, 0.3462], ["H", 0.5, 0.8333, 0.3462], ["H", 0.6667, 0.6667, 0.3462], ["H", 0.6667, 0.1667, 0.3462], ["H", 0.8333, 0.5, 0.3462], ["H", 0.0, 0.8333, 0.3462], ["H", 1.0, 0.3333, 0.3462], ["Ga", 0.0017, 0.501, 0.9997], ["Ga", 0.1679, 0.8419, 0.9989], ["Ga", 0.0003, 0.0032, 0.999], ["Ga", 0.1701, 0.3369, 0.9983], ["Ga", 0.337, 0.6684, 0.9994], ["Ga", 0.3364, 0.1718, 0.9985], ["Ga", 0.4981, 0.5006, 0.0016], ["Ga", 0.6681, 0.8372, 0.0008], ["Ga", 0.5004, 0.9996, 0.0019], ["Ga", 0.6686, 0.3392, 0.0033], ["Ga", 0.8367, 0.6689, 0.9999], ["Ga", 0.8392, 0.1702, 0.0005], ["N", 0.1695, 0.6728, 0.0115], ["N", 0.3343, 0.004, 0.014], ["N", 0.1687, 0.17, 0.0126], ["N", 0.3324, 0.5015, 0.0145], ["N", 0.5005, 0.8333, 0.0145], ["N", 0.4988, 0.3352, 0.0155], ["N", 0.6686, 0.6686, 0.0129], ["N", 0.8349, 0.0031, 0.0147], ["N", 0.6699, 0.1692, 0.0131], ["N", 0.8397, 0.5055, 0.0146], ["N", 0.002, 0.837, 0.014], ["N", 0.0045, 0.3363, 0.0141], ["Ga", 0.1673, 0.668, 0.0551], ["Ga", 0.3327, 0.0007, 0.056], ["Ga", 0.1671, 0.1674, 0.0552], ["Ga", 0.3324, 0.4996, 0.0562], ["Ga", 0.4998, 0.8326, 0.0564], ["Ga", 0.4985, 0.3329, 0.0568], ["Ga", 0.6672, 0.6669, 0.0559], ["Ga", 0.8341, 0.0005, 0.0563], ["Ga", 0.6675, 0.1667, 0.0562], ["Ga", 0.8352, 0.5017, 0.0565], ["Ga", 0.0006, 0.8343, 0.0559], ["Ga", 0.0013, 0.3338, 0.056], ["N", 0.0, 0.5, 0.07], ["N", 0.1667, 0.8333, 0.07], ["N", 0.0, 0.0, 0.07], ["N", 0.1667, 0.3333, 0.07], ["N", 0.3333, 0.6667, 0.07], ["N", 0.3333, 0.1667, 0.07], ["N", 0.5, 0.5, 0.07], ["N", 0.6667, 0.8333, 0.07], ["N", 0.5, 0.0, 0.07], ["N", 0.6667, 0.3333, 0.07], ["N", 0.8333, 0.6667, 0.07], ["N", 0.8333, 0.1667, 0.07], ["Ga", 0.0, 0.5, 0.1123], ["Ga", 0.1667, 0.8333, 0.1123], ["Ga", 0.0, 0.0, 0.1123], ["Ga", 0.1667, 0.3333, 0.1123], ["Ga", 0.3333, 0.6667, 0.1123], ["Ga", 0.3333, 0.1667, 0.1123], ["Ga", 0.5, 0.5, 0.1123], ["Ga", 0.6667, 0.8333, 0.1123], ["Ga", 0.5, 0.0, 0.1123], ["Ga", 0.6667, 0.3333, 0.1123], ["Ga", 0.8333, 0.6667, 0.1123], ["Ga", 0.8333, 0.1667, 0.1123], ["N", 0.1667, 0.6667, 0.1262], ["N", 0.3333, 1.0, 0.1262], ["N", 0.1667, 0.1667, 0.1262], ["N", 0.3333, 0.5, 0.1262], ["N", 0.5, 0.8333, 0.1262], ["N", 0.5, 0.3333, 0.1262], ["N", 0.6667, 0.6667, 0.1262], ["N", 0.8333, 1.0, 0.1262], ["N", 0.6667, 0.1667, 0.1262], ["N", 0.8333, 0.5, 0.1262], ["N", 0.0, 0.8333, 0.1262], ["N", 1.0, 0.3333, 0.1262], ["Ga", 0.1667, 0.6667, 0.1685], ["Ga", 0.3333, 1.0, 0.1685], ["Ga", 0.1667, 0.1667, 0.1685], ["Ga", 0.3333, 0.5, 0.1685], ["Ga", 0.5, 0.8333, 0.1685], ["Ga", 0.5, 0.3333, 0.1685], ["Ga", 0.6667, 0.6667, 0.1685], ["Ga", 0.8333, 1.0, 0.1685], ["Ga", 0.6667, 0.1667, 0.1685], ["Ga", 0.8333, 0.5, 0.1685], ["Ga", 0.0, 0.8333, 0.1685], ["Ga", 1.0, 0.3333, 0.1685], ["N", 0.0, 0.5, 0.1823], ["N", 0.1667, 0.8333, 0.1823], ["N", 0.0, 0.0, 0.1823], ["N", 0.1667, 0.3333, 0.1823], ["N", 0.3333, 0.6667, 0.1823], ["N", 0.3333, 0.1667, 0.1823], ["N", 0.5, 0.5, 0.1823], ["N", 0.6667, 0.8333, 0.1823], ["N", 0.5, 0.0, 0.1823], ["N", 0.6667, 0.3333, 0.1823], ["N", 0.8333, 0.6667, 0.1823], ["N", 0.8333, 0.1667, 0.1823], ["Ga", 0.0, 0.5, 0.2247], ["Ga", 0.1667, 0.8333, 0.2247], ["Ga", 0.0, 0.0, 0.2247], ["Ga", 0.1667, 0.3333, 0.2247], ["Ga", 0.3333, 0.6667, 0.2247], ["Ga", 0.3333, 0.1667, 0.2247], ["Ga", 0.5, 0.5, 0.2247], ["Ga", 0.6667, 0.8333, 0.2247], ["Ga", 0.5, 0.0, 0.2247], ["Ga", 0.6667, 0.3333, 0.2247], ["Ga", 0.8333, 0.6667, 0.2247], ["Ga", 0.8333, 0.1667, 0.2247], ["N", 0.1667, 0.6667, 0.2385], ["N", 0.3333, 1.0, 0.2385], ["N", 0.1667, 0.1667, 0.2385], ["N", 0.3333, 0.5, 0.2385], ["N", 0.5, 0.8333, 0.2385], ["N", 0.5, 0.3333, 0.2385], ["N", 0.6667, 0.6667, 0.2385], ["N", 0.8333, 1.0, 0.2385], ["N", 0.6667, 0.1667, 0.2385], ["N", 0.8333, 0.5, 0.2385], ["N", 0.0, 0.8333, 0.2385], ["N", 1.0, 0.3333, 0.2385], ["H", 0.3333, 1.0, 0.2606], ["H", 0.1667, 0.1667, 0.2606], ["H", 0.3333, 0.5, 0.2606], ["H", 0.5, 0.8333, 0.2606], ["H", 0.6667, 0.6667, 0.2606], ["H", 0.6667, 0.1667, 0.2606], ["H", 0.8333, 0.5, 0.2606], ["H", 0.0, 0.8333, 0.2606], ["H", 1.0, 0.3333, 0.2606], ["O", 0.8265, 0.2405, 0.7401], ["O", 0.1525, 0.2524, 0.8659], ["O", 0.8699, 0.1887, 0.6462], ["Ta", 0.8072, 0.4945, 0.6715], ["O", 0.4629, 0.4594, 0.7731], ["Ta", 0.5215, 0.8617, 0.6662], ["O", 0.247, 0.7384, 0.8633], ["O", 0.9587, 0.8526, 0.8031], ["N", 0.3621, 0.1805, 0.9574], ["O", 0.3149, 0.922, 0.9044], ["O", 0.6604, 0.3449, 0.646], ["O", 0.4533, 0.7919, 0.7048], ["Ta", 0.159, 0.3788, 0.8349], ["O", 0.8092, 0.2818, 0.8006], ["O", 0.8268, 0.3299, 0.6883], ["O", 0.87, 0.1743, 0.9602], ["Ta", 0.9993, 0.3452, 0.934], ["Ta", 0.4798, 0.3246, 0.6745], ["O", 0.4386, 0.4346, 0.9097], ["O", 0.6831, 0.6905, 0.8059], ["O", 0.6634, 0.3825, 0.9657], ["O", 0.2644, 0.6188, 0.7409], ["N", 0.977, 0.9887, 0.9587], ["O", 0.5396, 0.8167, 0.8414], ["O", 0.7013, 0.6251, 0.8574], ["O", 0.0758, 0.2166, 0.8108], ["O", 0.8431, 0.3195, 0.9118], ["O", 0.6659, 0.0292, 0.6893], ["Ta", 0.3378, 0.5144, 0.9334], ["O", 0.4711, 0.4785, 0.9616], ["O", 0.1455, 0.0235, 0.7029], ["N", 0.6524, 0.345, 0.7516], ["O", 0.1468, 0.3477, 0.6467], ["O", 0.3526, 0.6442, 0.9604], ["Ta", 0.179, 0.973, 0.6668], ["O", 0.4665, 0.4358, 0.6456], ["O", 0.9669, 0.1596, 0.911], ["O", 0.6787, 0.8696, 0.9617], ["O", 0.2052, 0.8165, 0.6945], ["O", 0.042, 0.0794, 0.7585], ["Ta", 0.4113, 0.8264, 0.7426], ["O", 0.1267, 0.499, 0.691], ["O", 0.9764, 0.5485, 0.7552], ["O", 0.3378, 0.5295, 0.8516], ["N", 0.4833, 0.7465, 0.7725], ["O", 0.8323, 0.6347, 0.6456], ["Ta", 0.8223, 0.9932, 0.938], ["O", 0.991, 0.7455, 0.8531], ["Ta", 0.9836, 0.8364, 0.9362], ["O", 0.6832, 0.0266, 0.9108], ["Ta", 0.6793, 0.1717, 0.8931], ["O", 0.8693, 0.6934, 0.9603], ["O", 0.0339, 0.7373, 0.9083], ["O", 0.5263, 0.1893, 0.6943], ["O", 0.3256, 0.1809, 0.748], ["O", 0.6738, 0.4548, 0.9122], ["O", 0.7895, 0.1927, 0.859], ["Ta", 0.8253, 0.371, 0.7642], ["O", 0.1769, 0.3553, 0.9577], ["N", 0.3328, 0.7001, 0.6495], ["N", 0.0339, 0.4355, 0.8453], ["O", 0.5253, 0.0928, 0.8634], ["Ta", 0.0264, 0.0789, 0.8806], ["O", 0.4638, 0.197, 0.8031], ["O", 0.0351, 0.2043, 0.7007], ["O", 0.2337, 0.9942, 0.8483], ["O", 0.5435, 0.022, 0.7402], ["Ta", 0.0045, 0.3123, 0.673], ["O", 0.044, 0.985, 0.6464], ["Ta", 0.3661, 0.0207, 0.9396], ["O", 0.4947, 0.9883, 0.645], ["O", 0.1493, 0.8108, 0.6434], ["Ta", 0.6191, 0.8139, 0.8034], ["Ta", 0.8425, 0.3594, 0.8378], ["O", 0.838, 0.5269, 0.8136], ["Ta", 0.5929, 0.4562, 0.8768], ["N", 0.4339, 0.3057, 0.8584], ["Ta", 0.8453, 0.6892, 0.8261], ["Ta", 0.3935, 0.7017, 0.8669], ["Ta", 0.1554, 0.84, 0.8773], ["Ta", 0.9643, 0.0276, 0.797], ["O", 0.1218, 0.9944, 0.8979], ["O", 0.9762, 0.7985, 0.7412], ["O", 0.9976, 0.4682, 0.9606], ["Ta", 0.1625, 0.6557, 0.6691], ["O", 0.6407, 0.8213, 0.6462], ["O", 0.3352, 0.2959, 0.6982], ["O", 0.2211, 0.3583, 0.7442], ["O", 0.6502, 0.4718, 0.6922], ["O", 0.2514, 0.8385, 0.7519], ["O", 0.1715, 0.8857, 0.9578], ["Ta", 0.6648, 0.1647, 0.7117], ["Ta", 0.525, 0.3535, 0.9403], ["O", 0.4694, 0.973, 0.9625], ["O", 0.1659, 0.4626, 0.9122], ["Ta", 0.4148, 0.1448, 0.8426], ["O", 0.9635, 0.6168, 0.696], ["N", 0.7786, 0.9814, 0.7931], ["Ta", 0.3258, 0.5263, 0.765], ["O", 0.7121, 0.3793, 0.8632], ["O", 0.5293, 0.1825, 0.9182], ["O", 0.8581, 0.8788, 0.9109], ["O", 0.3334, 0.1356, 0.6491], ["Ta", 0.4782, 0.2994, 0.7689], ["O", 0.9974, 0.5089, 0.6458], ["Ta", 0.0701, 0.719, 0.7322], ["O", 0.2304, 0.4914, 0.7992], ["O", 0.9373, 0.9977, 0.8469], ["O", 0.4325, 0.6758, 0.9044], ["Ta", 0.1618, 0.1804, 0.7264]]}, "definitions": "The barrier for holes is the channel's valence edge less the insulator's, and that for electrons is the insulator's conduction edge less the channel's. By our own rule, the glass's valence edge passes over one filled level for every 20 anions, which in oxides usually puts it 0.2 to 0.7 eV under the highest, and with nitrogen can put it further. Its conduction edge passes over up to as many empty levels that are spread over fewer than ten atoms.", "run_times": ["r²SCAN and HSE06 on the channel's crystal (4 atoms): 11 s on 16 vCPUs (Intel Xeon).", "melt, quench and vibrations of the glass with PET-MAD, 6 runs (98 atoms): 808 to 2,066 s each on 4 vCPUs (AMD EPYC, Intel Xeon).", "r²SCAN relaxation of the glass in the DFT code, 6 runs (98 atoms): 106 to 384 s each on 16 vCPUs (AMD EPYC).", "levels of the glass in the DFT code, once with HSE06 and twice with dielectric-dependent PBE0, 6 runs (98 atoms): 179 to 394 s each on 16 vCPUs (AMD EPYC).", "melt and quench of the insulator on the channel with PET-MAD, 10 runs (278 atoms): 746 to 6,553 s each on 16 vCPUs (AMD EPYC, Intel Xeon).", "r²SCAN relaxation of the stack in the DFT code, 10 runs (368 atoms): 417 to 1,246 s each on 16 vCPUs (AMD EPYC, Intel Xeon)."]}